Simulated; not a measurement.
{"material": "Fe(110) on Ca-ended CaZrO₃(010) (orthorhombic perovskite structure)", "family": "metal films on oxides and halides", "design": {"metal": "Fe(110)", "substrate": "CaZrO3(010):Ca"}, "interface": "Fe(110) on Ca-ended CaZrO₃(010) (orthorhombic perovskite structure)", "metal_structure": "bcc", "model": "A clean film on a clean face, at 0 K. It is strained to a common cell with at least six of its atoms to a layer, and never to a smaller one or a multiple of that, even where the two lattices match, so it usually meets the face at many different sites. The work of adhesion is the work to part them, or twice the metal's surface energy if that is less. The contact angle follows from it by the Young–Dupré equation.", "method": "r²SCAN+rVV10 with PAW at 450 eV, in the DFT code. The learned potential PET-MAD searched for the face's reconstruction and the film's placing, and DFT relaxed the lowest that it found, with the ceramic's lower half held and the film's outer layers rigid. There is no dipole correction. Each material's crystal and surface energy, and an insulator's band edges, were calculated once beforehand, and aren't among this design's timed runs.", "check_against_measurements": {"summary": "The work of adhesion was compared with published wetting, mostly read at second hand (Harding 1970, Ogino 1973, Li 1992, Gladkikh 2015, and others). Nearly all is of liquid drops, whose works were divided by 0.78, the median ratio of the liquids' measured tensions to the calculated surface energies. On 46 pairs, changes were 0.73 J/m² off, against 0.84 for predicting none, but changes of substrate alone were no better than predicting none, and Fe, Co and Ni on silica came out about 1 J/m² too low. So the least change is supported only for a change of metal. A single contact angle, fitted to all pairs, does better, at 0.60. Pairs that reacted in the laboratory were left out, though some are allowed here, such as Ti on MgO. The angle was not scored, and the height and the barrier are unchecked. Three pairs that were found later, on Y₂O₃ and BaTiO₃, were missed by 0.4 to 0.6 J/m², and leave those figures nearly as they are. Only 16 of the listed crystals were compared, so the rest are unchecked, as are films of Sb, Bi and compounds.", "properties": {"work of adhesion": {"bar": "missed, with an error in a change of 0.73 J/m² where at most 0.45 was allowed, and 73% of signs right where 80% were needed", "least_change_taken_as_resolved": "0.8 J/m²"}}, "failed": {"a work of adhesion's change between two substrates": "an error in a change of 0.68 J/m², against a bar of 0.45 and 0.60 for predicting no change"}}, "known_limit": "The work to part is the strained film's, while the metal's surface energy is the unstrained one. The contact angle, the cap on the work of adhesion and any interface energy therefore mix the two, and may be biased where the strain changes the film's area by over 5%, as it does in this cell. The size of that bias wasn't calculated.", "warnings": ["This face's ending names its highest atoms, or an ionic crystal's highest cation, which needn't make up its whole outer plane.", "PET-MAD has no spin and distorts iron films, so this placing is little better than random. A defect left in the film can lower the work by about 0.25 J/m².", "The pair was screened for reactions by a potential with no spin, which can miss this metal's."], "work_of_adhesion_J_per_m2": 1.45, "work_to_part_J_per_m2": 1.45, "work_to_part_before_sides_relax_J_per_m2": 2.11, "work_to_part_by_PET_MAD_J_per_m2": 1.6, "contact_angle_degrees": 119, "metal_surface_energy_J_per_m2": 2.84, "ceramic_surface_energy_mean_of_both_faces_J_per_m2": 1.48, "first_layer_above_highest_ceramic_atom_angstrom": 2.4, "first_layer_to_nearest_ceramic_atom": {"Fe–Ca": {"least_angstrom": 2.92, "mean_angstrom": 3.11}, "Fe–O": {"least_angstrom": 1.88, "mean_angstrom": 2.93}, "Fe–Zr": {"least_angstrom": 3.72, "mean_angstrom": 4.7}}, "in_the_top_angstrom_of_a_cell_of_the_bare_face": "2 O and 2 Ca", "area_angstrom2": 64.1, "film_principal_strains": [-0.0253, -0.0496], "angle_as_laid_between_film_shortest_in_plane_bond_and_face_shortest_repeat_degrees": 54.1, "k_mesh": [5, 2, 1], "electron_barrier_with_HSE06_edges_eV": 1.73, "ceramic_HSE06_gap_on_its_mesh_eV": 5.66, "barrier_range_over_the_middle_atoms_eV": 0.29, "barrier_definition": "The bulk's HSE06 conduction edge, lined up on the electrostatic potential at the slab's middle atoms, less the slab's r²SCAN+rVV10 Fermi level. The range is the span of those atoms' line-ups. That span is between single sites of a thin, relaxed slab, and isn't the mean's error. In 173 test designs the innermost atoms alone moved the mean by at most about 0.25 eV.", "bulk_HSE06_and_r2SCAN_edges_seconds_on_16_CPUs": 69, "crystals": ["CaZrO₃ is indexed in Pnma, with a = 5.755 Å, b = 7.991 Å, c = 5.565 Å, as DFT relaxed it. It started from the Crystallography Open Database's entry 1532747, which PET-MAD relaxed first."], "structure_relaxed_by_PET_MAD": {"cell_angstrom": [[5.565, 0.0, 0.0], [0.0, 11.511, 0.0], [0.0, 0.0, 33.514]], "elements": ["Ca", "Ca", "Ca", "Ca", "O", "O", "O", "O", "O", "O", "O", "O", "Zr", "Zr", "Zr", "Zr", "O", "O", "O", "O", "Ca", "Ca", "Ca", "Ca", "O", "O", "O", "O", "O", "O", "O", "O", "Zr", "Zr", "Zr", "Zr", "O", "O", "O", "O", "Ca", "Ca", "Ca", "Ca", "O", "O", "O", "O", "O", "O", "O", "O", "Zr", "Zr", "Zr", "Zr", "O", "O", "O", "O", "Ca", "Ca", "Ca", "Ca", "O", "O", "O", "O", "O", "O", "O", "O", "Zr", "Zr", "Zr", "Zr", "O", "O", "O", "O", "Fe", "Fe", "Fe", "Fe", "Fe", "Fe", "Fe", "Fe", "Fe", "Fe", "Fe", "Fe", "Fe", "Fe", "Fe", "Fe", "Fe", "Fe", "Fe", "Fe", "Fe", "Fe", "Fe", "Fe", "Fe", "Fe", "Fe", "Fe", "Fe", "Fe", "Fe", "Fe", "Fe", "Fe", "Fe", "Fe", "Fe", "Fe", "Fe", "Fe", "Fe", "Fe", "Fe", "Fe", "Fe", "Fe", "Fe", "Fe"], "positions_angstrom": [[2.843, 11.28, 19.751], [2.782, 5.421, 19.778], [5.483, 8.244, 19.752], [5.593, 2.669, 19.758], [3.252, 8.916, 19.83], [3.339, 3.088, 19.923], [5.075, 5.744, 19.928], [5.073, 0.391, 19.913], [1.658, 6.916, 18.342], [1.727, 1.142, 18.279], [1.008, 9.756, 18.3], [1.138, 4.03, 18.277], [2.719, 8.648, 17.865], [2.814, 2.87, 17.898], [0.009, 11.532, 17.916], [0.001, 5.726, 17.907], [3.822, 10.424, 17.496], [3.855, 4.633, 17.452], [4.462, 7.503, 17.534], [4.532, 1.782, 17.45], [2.834, 6.034, 15.861], [2.831, 0.299, 15.868], [5.478, 8.932, 15.901], [5.538, 3.166, 15.847], [2.17, 8.382, 15.871], [2.221, 2.631, 15.878], [0.575, 11.267, 15.888], [0.581, 5.511, 15.882], [4.462, 7.473, 14.361], [4.48, 1.723, 14.329], [3.877, 10.344, 14.353], [3.872, 4.604, 14.329], [-0.004, -0.009, 13.876], [-0.008, 5.752, 13.874], [2.784, 8.625, 13.864], [2.794, 2.87, 13.869], [1.092, 9.769, 13.432], [1.085, 4.008, 13.452], [1.693, 6.888, 13.436], [1.699, 1.128, 13.449], [2.706, 11.21, 11.866], [2.706, 5.455, 11.866], [0.076, 8.333, 11.866], [0.076, 2.578, 11.866], [3.387, 8.875, 11.866], [3.387, 3.12, 11.866], [4.96, 5.998, 11.866], [4.96, 0.242, 11.866], [1.654, 6.937, 10.366], [1.654, 1.182, 10.366], [1.128, 9.814, 10.365], [1.128, 4.059, 10.365], [2.785, 8.618, 9.888], [2.785, 2.863, 9.888], [5.562, 11.496, 9.888], [5.562, 5.741, 9.888], [3.899, 10.339, 9.385], [3.899, 4.584, 9.385], [4.448, 7.461, 9.384], [4.448, 1.706, 9.384], [2.939, 6.009, 7.749], [2.939, 0.254, 7.749], [5.408, 8.887, 7.749], [5.408, 3.131, 7.749], [2.148, 8.412, 7.872], [2.148, 2.656, 7.872], [0.634, 11.289, 7.872], [0.634, 5.534, 7.872], [4.364, 7.33, 6.319], [4.364, 1.574, 6.319], [3.983, 10.207, 6.319], [3.983, 4.452, 6.319], [0.129, 0.012, 5.963], [0.129, 5.768, 5.963], [2.654, 8.645, 5.963], [2.654, 2.89, 5.963], [1.073, 9.754, 5.5], [1.073, 3.999, 5.5], [1.71, 6.876, 5.5], [1.71, 1.121, 5.5], [5.267, 11.85, 21.829], [6.113, 14.499, 22.496], [5.02, 8.716, 22.496], [6.755, 10.344, 22.216], [7.731, 12.68, 22.466], [3.257, 14.467, 21.858], [5.241, 5.47, 21.887], [6.792, 7.058, 22.204], [8.289, 8.714, 21.546], [3.558, 10.618, 22.484], [7.636, 4.83, 22.508], [3.526, 6.832, 22.457], [3.749, 12.335, 24.068], [4.547, 14.34, 23.985], [3.454, 8.651, 24.078], [5.188, 10.441, 24.09], [6.107, 12.581, 24.071], [7.807, 14.409, 24.098], [3.79, 4.894, 24.042], [5.215, 6.814, 24.026], [6.73, 8.624, 23.982], [7.59, 10.721, 24.229], [6.126, 4.676, 24.127], [7.64, 6.559, 24.184], [4.952, 13.058, 25.996], [6.344, 14.977, 25.996], [4.952, 9.221, 25.996], [6.344, 11.14, 25.996], [7.735, 13.058, 25.996], [3.561, 14.977, 25.996], [4.952, 5.384, 25.996], [6.344, 7.303, 25.996], [7.735, 9.221, 25.996], [3.561, 11.14, 25.996], [7.735, 5.384, 25.996], [3.561, 7.303, 25.996], [3.561, 13.058, 28.014], [4.952, 14.977, 28.014], [3.561, 9.221, 28.014], [4.952, 11.14, 28.014], [6.344, 13.058, 28.014], [7.735, 14.977, 28.014], [3.561, 5.384, 28.014], [4.952, 7.303, 28.014], [6.344, 9.221, 28.014], [7.735, 11.14, 28.014], [6.344, 5.384, 28.014], [7.735, 7.303, 28.014]]}, "structure_relaxed_by_DFT": {"cell_angstrom": [[5.565, 0.0, 0.0], [0.0, 11.511, 0.0], [0.0, 0.0, 33.514]], "elements": ["Ca", "Ca", "Ca", "Ca", "O", "O", "O", "O", "O", "O", "O", "O", "Zr", "Zr", "Zr", "Zr", "O", "O", "O", "O", "Ca", "Ca", "Ca", "Ca", "O", "O", "O", "O", "O", "O", "O", "O", "Zr", "Zr", "Zr", "Zr", "O", "O", "O", "O", "Ca", "Ca", "Ca", "Ca", "O", "O", "O", "O", "O", "O", "O", "O", "Zr", "Zr", "Zr", "Zr", "O", "O", "O", "O", "Ca", "Ca", "Ca", "Ca", "O", "O", "O", "O", "O", "O", "O", "O", "Zr", "Zr", "Zr", "Zr", "O", "O", "O", "O", "Fe", "Fe", "Fe", "Fe", "Fe", "Fe", "Fe", "Fe", "Fe", "Fe", "Fe", "Fe", "Fe", "Fe", "Fe", "Fe", "Fe", "Fe", "Fe", "Fe", "Fe", "Fe", "Fe", "Fe", "Fe", "Fe", "Fe", "Fe", "Fe", "Fe", "Fe", "Fe", "Fe", "Fe", "Fe", "Fe", "Fe", "Fe", "Fe", "Fe", "Fe", "Fe", "Fe", "Fe", "Fe", "Fe", "Fe", "Fe"], "positions_angstrom": [[2.826, 11.303, 19.753], [2.736, 5.436, 19.703], [5.429, 8.22, 19.734], [5.639, 2.697, 19.614], [3.224, 8.937, 19.845], [3.383, 3.138, 19.851], [5.02, 5.759, 19.868], [5.015, 0.472, 19.888], [1.623, 6.954, 18.345], [1.716, 1.171, 18.282], [0.968, 9.769, 18.33], [1.166, 4.086, 18.218], [2.686, 8.679, 17.866], [2.833, 2.88, 17.858], [-0.012, 11.542, 17.926], [-0.016, 5.755, 17.855], [3.792, 10.458, 17.501], [3.86, 4.653, 17.386], [4.428, 7.533, 17.52], [4.545, 1.814, 17.4], [2.834, 6.067, 15.834], [2.824, 0.312, 15.853], [5.451, 8.957, 15.893], [5.539, 3.192, 15.81], [2.152, 8.416, 15.866], [2.211, 2.633, 15.852], [0.566, 11.276, 15.887], [0.586, 5.546, 15.853], [4.452, 7.487, 14.355], [4.482, 1.74, 14.309], [3.873, 10.358, 14.348], [3.866, 4.62, 14.312], [-0.003, 0.002, 13.878], [-0.01, 5.767, 13.862], [2.773, 8.642, 13.862], [2.79, 2.878, 13.862], [1.087, 9.78, 13.415], [1.079, 4.016, 13.441], [1.688, 6.903, 13.417], [1.698, 1.132, 13.435], [2.706, 11.21, 11.866], [2.706, 5.455, 11.866], [0.076, 8.333, 11.866], [0.076, 2.578, 11.866], [3.387, 8.875, 11.866], [3.387, 3.12, 11.866], [4.96, 5.998, 11.866], [4.96, 0.242, 11.866], [1.654, 6.937, 10.366], [1.654, 1.182, 10.366], [1.128, 9.814, 10.365], [1.128, 4.059, 10.365], [2.785, 8.618, 9.888], [2.785, 2.863, 9.888], [5.562, 11.496, 9.888], [5.562, 5.741, 9.888], [3.899, 10.339, 9.385], [3.899, 4.584, 9.385], [4.448, 7.461, 9.384], [4.448, 1.706, 9.384], [2.939, 6.009, 7.749], [2.939, 0.254, 7.749], [5.408, 8.887, 7.749], [5.408, 3.131, 7.749], [2.148, 8.412, 7.872], [2.148, 2.656, 7.872], [0.634, 11.289, 7.872], [0.634, 5.534, 7.872], [4.364, 7.33, 6.319], [4.364, 1.574, 6.319], [3.983, 10.207, 6.319], [3.983, 4.452, 6.319], [0.129, 0.012, 5.963], [0.129, 5.768, 5.963], [2.654, 8.645, 5.963], [2.654, 2.89, 5.963], [1.073, 9.754, 5.5], [1.073, 3.999, 5.5], [1.71, 6.876, 5.5], [1.71, 1.121, 5.5], [5.061, 12.4, 21.89], [6.285, 14.554, 22.479], [5.01, 8.804, 22.56], [6.566, 10.559, 22.517], [7.764, 12.655, 22.492], [3.562, 14.562, 21.84], [5.14, 5.174, 21.792], [6.555, 7.034, 22.541], [8.103, 8.758, 21.586], [3.553, 10.685, 22.642], [7.762, 4.946, 22.535], [3.607, 6.87, 22.589], [3.662, 12.652, 24.427], [4.966, 14.573, 24.432], [3.581, 8.819, 24.481], [5.049, 10.72, 24.522], [6.368, 12.683, 24.448], [7.826, 14.576, 24.422], [3.669, 4.987, 24.444], [5.044, 6.925, 24.526], [6.47, 8.82, 24.481], [7.791, 10.79, 24.592], [6.36, 4.961, 24.454], [7.807, 6.856, 24.576], [5.017, 12.668, 26.565], [6.408, 14.586, 26.565], [5.017, 8.831, 26.565], [6.408, 10.749, 26.565], [7.799, 12.668, 26.565], [3.626, 14.586, 26.565], [5.017, 4.994, 26.565], [6.408, 6.912, 26.565], [7.799, 8.831, 26.565], [3.626, 10.749, 26.565], [7.799, 4.994, 26.565], [3.626, 6.912, 26.565], [3.626, 12.668, 28.584], [5.017, 14.586, 28.584], [3.626, 8.831, 28.584], [5.017, 10.749, 28.584], [6.408, 12.668, 28.584], [7.799, 14.586, 28.584], [3.626, 4.994, 28.584], [5.017, 6.912, 28.584], [6.408, 8.831, 28.584], [7.799, 10.749, 28.584], [6.408, 4.994, 28.584], [7.799, 6.912, 28.584]]}, "run_times": ["search of a film's placings with PET-MAD (128 atoms): 107 s on 16 vCPUs (AMD EPYC).", "r²SCAN+rVV10 relaxation of a slab (128 atoms): 1,061 s on 60 vCPUs (AMD EPYC).", "r²SCAN+rVV10 relaxation of a slab, 5 runs (48 to 80 atoms): 104 to 903 s each on 16 vCPUs (AMD EPYC, Intel Xeon).", "r²SCAN+rVV10 levels of a slab (128 atoms): 105 s on 60 vCPUs (AMD EPYC)."]}